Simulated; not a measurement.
{"property": "core-level binding energies and their shifts (XPS)", "surface": "bare NiSi(010), in the setting Pnma, whose b is the shortest axis", "species": "Hf(NMe2)4 (tetrakis(dimethylamido)hafnium), adsorbed whole. Its Hf is bonded to 1 Ni and 1 Si of the surface; 2 of its N are each bonded to 1 Si of the surface.", "structure_from": "r²SCAN+rVV10 in our DFT code relaxed it, after a search with a learned potential. It's the lowest structure found in which the adsorbate stays whole, and its reactions, which may lead lower, weren't searched for. In that functional it lies at -3.73 eV from the clean slab and the free adsorbate.", "series": ["Core levels after adsorption of compounds of Hf on bare NiSi(010), in the setting Pnma, whose b is the shortest axis, changing the ligands", "Core levels after adsorption of the compounds M(NMe2)4 on bare NiSi(010), in the setting Pnma, whose b is the shortest axis, changing the central atom M", "Core levels after adsorption of Hf(NMe2)4 on bare silicides and aluminides, changing the compound"], "slab": "The slab was cut from the bulk crystal, with 5 atomic layers. The lowest 2 are held at the bulk's places. Its pattern was then repeated in a wider cell. Here its cell has 80 Ni, 80 Si, Hf, 8 C, 4 N and 24 H in all, on 2.26 nm², which makes 0.44 of the added species per nm². This five-layer slab takes a (1×2) distortion of up to 0.5 Å, which is calculated and not a measured one, and an adsorbate can change it. The clean face is metastable, as a rearranged form of a slab of 80 atoms lies about 0.1 eV lower in r²SCAN+rVV10.", "definition": "A binding energy is the energy that takes one electron out of that atom's core shell, with the other electrons relaxed and the nuclei held, as in the main line of an X-ray photoelectron spectrum (XPS). It counts from the Fermi level. For a shift from a gas, the clean face's work function is added. A shift is this line less the other, so that a positive one is a higher binding energy. Its initial-state part is the change in the depth of the shell's Kohn–Sham level without a hole, and its final-state part is the rest, which is negative where the hole is better screened. Satellites, multiplets and vibrations are left out.", "method": "Plane-wave PAW DFT in VASP 6.6.1, in r²SCAN, RPBE and PBEsol, all on that one structure, with a cutoff of 450 eV, real-space projectors, Gaussian smearing of 0.15 eV, a shifted 2×2 mesh, and the Coulomb kernel cut off across the vacuum. The PAW files are Ni, Si_GW, Hf_sv_GW, C, N_GW and H. Each energy is the difference of two self-consistent total energies, with and without the hole (ΔSCF). The hole is spherical and has no spin, and the rest of the core is frozen. The runs have no spin. The electron goes to the Fermi level. Our own classical correction, for a charge and its mirror image with the calculated dipole, takes out the repulsion of the hole's periodic images. Charges are Bader's, from critic2, and count the hole's own. They're only a rough guide to a shift, since a hole makes its atom's basin swell, and the border between two atoms of one element moves easily. So a species' gain of Bader electrons overstates what the hole draws from the slab, most of all where its atom is bonded to the surface. A bond here is a distance within about 0.4 Å of the sum of two covalent radii.", "scale": "The calculation gives only differences, so each functional is made to match one measured line of each element, which no shift depends on: Hf 4f7/2 at 14.2 eV from the Fermi level in hafnium (as given by the X-Ray Data Booklet); N 1s at 405.52 eV in NH3 gas (as given by Jana and Herbert, 2023); C 1s at 290.84 eV in CH4 gas (as given by Wang and Chong, 2025); Ni 2p3/2 at 852.8 eV from the Fermi level in NiAl (as given by Hsu et al., 1988); Si 2p3/2 at 107.1 eV in SiH4 gas (our estimate from the 107.3 eV that Ozaki et al., 2016 give for Si 2p, which we take for the doublet's centre).", "known_errors": "Our lab check was on faces of metals, clean and with atoms or small molecules. r²SCAN missed 19 measured shifts of the substrate's own top atoms by 0.07 eV on average, or 20% of their mean size (RPBE by 0.06 eV and PBEsol by 0.06 eV), and by 0.1 at most, and had the right sign in 15 of the 15 of 0.2 eV or more. It missed 34 binding energies by 0.20 eV on average, or 0.05% (RPBE by 0.26 eV and PBEsol by 0.27 eV), and by 0.7 at most. In a change of those from one species or surface to another it missed by 0.29 eV, or 23% of the changes' mean size. That met our own marks. It had no case like this one, with such a species on this sort of substrate, so these values' errors may be larger. A transition metal's own line in a compound is less sure: r²SCAN missed 6 measured shifts of Ti, Cr, Fe and Co between gases by 0.45 eV on average, or 18% (HSE06 by 0.30 eV). The scale of Hf and Ni is set in a metallic crystal, and carries over to other materials less well. On such scales r²SCAN's binding energies of gases were off from measurements by -0.1 to +0.1 eV for Sn, -1.2 to -0.3 eV for Ti, -1.1 to -0.3 eV for Cr, +0.3 to +0.4 eV for Fe and +0.2 to +0.9 eV for Co (at most 0.3%), and no other element was tested. A distance between such a line and another element's has that error too, and shifts between like compounds should be surer. On the molecules by which we chose the PAW files, r²SCAN's shifts differed on average from those of all-electron PySCF, whose whole core relaxes, by 0.04 eV for Hf (2%; 3 molecules; 0.25 eV in the final-state part alone), 0.04 eV for N (1%; 8 molecules; 0.02 eV in the final-state part alone), 0.05 eV for C (1%; 10 molecules; 0.03 eV in the final-state part alone), 0.08 eV for Ni (8%; 3 molecules; 0.23 eV in the final-state part alone) and 0.18 eV for Si (7%; 6 molecules; 0.11 eV in the final-state part alone). In tests on Al, Cu or Ru, a line moved by 0.02 eV on average and 0.07 at most with the holes twice as far apart, at the same coverage (6 holes, in PBEsol); by 0.01 eV on average and 0.02 at most with a finer k-mesh (6 holes, in PBEsol); by 0.04 eV on average and 0.14 at most with a cutoff of 600 eV and exact projectors (6 holes, in r²SCAN). At the top of a tall species the holes' distance moved one by 0.11 eV. No thicker slab of a metal was tested. No shift of a surface species from a free molecule was checked against measurements, and such a one also has the error of the face's vacuum level. The lines are for this coverage, and include the field of the species in the other cells. In three PBEsol tests outside metals, a quarter of the coverage moved a line by 0.14 to 0.37 eV, or 14 to 27% of the species' change to the vacuum level. A line also depends on its structure: bonds 0.02 Å shorter moved one molecule's Hf 4f by 0.22 eV.", "doubts_on_the_structure": ["It counts as whole, but has 1 Hf–N bond stretched by over 18%, and so has gone part of the way to a reaction."], "substrate": {"about": "Its own lines are of a hole in a supercell of 96 atoms of the bulk crystal, at the slab's calculated lattice. The scales' crystals have lattices of their own, so even a pure metal's line can differ a little from the one that sets its scale.", "binding_energy_eV": {"Ni 2p3/2": {"r²SCAN": 853.74, "RPBE": 853.68, "PBEsol": 853.66}, "Si 2p3/2": {"r²SCAN": 99.57, "RPBE": 99.68, "PBEsol": 99.77}}, "clean_face's_work_function_eV": {"r²SCAN": 4.72, "RPBE": 4.54, "PBEsol": 4.73}, "work_function_with_the_species_in_r²SCAN_eV": 3.81}, "lines": [{"line": "Hf 4f7/2", "atom": "Hf1", "which_is": "Hf in Hf(NMe2)4, bonded to 4 N, and to Si and Ni of the surface", "atoms_like_it_with_itself": 1, "bond_lengths_ang": {"N": [2.04, 2.05, 2.39, 2.41], "surface Si": [2.96], "surface Ni": [2.99]}, "height_over_the_clean_face's_outermost_heavy_atom_ang": 2.2, "binding_energy_eV": {"r²SCAN": 15.91, "RPBE": 15.74, "PBEsol": 15.6}, "shifts": [{"from": "free Hf(NMe2)4's Hf bonded to 4 N", "eV": {"r²SCAN": 0.43, "RPBE": 0.27, "PBEsol": 0.42}, "initial-state_part_in_r²SCAN_eV": 2.72, "final-state_part_in_r²SCAN_eV": -2.29}], "in_r²SCAN": {"bader_charge_without_and_with_the_hole_e": [2.23, 1.99], "species'_gain_of_bader_electrons_with_the_hole": 0.95, "correction_for_the_hole's_images_already_included_eV": -0.01}}, {"line": "N 1s", "atom": "N2", "which_is": "N in Hf(NMe2)4, bonded to 2 C and Hf, and to Si of the surface", "atoms_like_it_with_itself": 2, "bond_lengths_ang": {"C": [1.47, 1.48], "Hf": [2.41], "surface Si": [1.84]}, "height_over_the_clean_face's_outermost_heavy_atom_ang": 1.9, "binding_energy_eV": {"r²SCAN": 399.05, "RPBE": 399.05, "PBEsol": 399.19}, "shifts": [{"from": "free Hf(NMe2)4's N bonded to 2 C and Hf", "eV": {"r²SCAN": 0.81, "RPBE": 0.69, "PBEsol": 0.79}, "initial-state_part_in_r²SCAN_eV": 2.86, "final-state_part_in_r²SCAN_eV": -2.05}], "in_r²SCAN": {"bader_charge_without_and_with_the_hole_e": [-1.52, -1.34], "species'_gain_of_bader_electrons_with_the_hole": 0.44, "range_of_the_like_atoms'_initial-state_shifts_from_this_one_eV": [0.0, 0.08], "correction_for_the_hole's_images_already_included_eV": -0.01}}, {"line": "C 1s", "atom": "C3", "which_is": "C in Hf(NMe2)4, bonded to 3 H and N", "atoms_like_it_with_itself": 8, "bond_lengths_ang": {"H": [1.09, 1.1, 1.1], "N": [1.46]}, "height_over_the_clean_face's_outermost_heavy_atom_ang": 4.9, "doubt": "The hole draws much of an electron from the slab, although it lies over 4 Å above the surface. That state may be weak in a spectrum, whose main line would then lie higher.", "binding_energy_eV": {"r²SCAN": 286.02, "RPBE": 286.04, "PBEsol": 286.0}, "shifts": [{"from": "free Hf(NMe2)4's C bonded to 3 H and N (the mean of 8 such atoms, at 290.92 eV in r²SCAN, which lie from 290.85 to 290.98)", "eV": {"r²SCAN": -0.17, "RPBE": -0.26, "PBEsol": -0.16}, "initial-state_part_in_r²SCAN_eV": 1.33, "final-state_part_in_r²SCAN_eV": -1.5}], "in_r²SCAN": {"bader_charge_without_and_with_the_hole_e": [0.35, -0.78], "species'_gain_of_bader_electrons_with_the_hole": 0.47, "range_of_the_like_atoms'_initial-state_shifts_from_this_one_eV": [-0.33, 0.2], "correction_for_the_hole's_images_already_included_eV": -0.11}}, {"line": "N 1s", "atom": "N4", "which_is": "N in Hf(NMe2)4, bonded to 2 C and Hf", "atoms_like_it_with_itself": 2, "bond_lengths_ang": {"C": [1.45, 1.46], "Hf": [2.05]}, "height_over_the_clean_face's_outermost_heavy_atom_ang": 3.4, "binding_energy_eV": {"r²SCAN": 398.02, "RPBE": 398.06, "PBEsol": 398.21}, "shifts": [{"from": "free Hf(NMe2)4's N bonded to 2 C and Hf", "eV": {"r²SCAN": -0.22, "RPBE": -0.31, "PBEsol": -0.19}, "initial-state_part_in_r²SCAN_eV": 1.63, "final-state_part_in_r²SCAN_eV": -1.85}], "in_r²SCAN": {"bader_charge_without_and_with_the_hole_e": [-1.28, -1.19], "species'_gain_of_bader_electrons_with_the_hole": 0.5, "range_of_the_like_atoms'_initial-state_shifts_from_this_one_eV": [0.0, 0.07], "correction_for_the_hole's_images_already_included_eV": -0.04}}, {"line": "Ni 2p3/2", "atom": "Ni5", "which_is": "surface Ni bonded to 4 Si, and to Hf of the species", "atoms_like_it_with_itself": 1, "bond_lengths_ang": {"Si": [2.21, 2.23, 2.24, 2.34], "species Hf": [2.99]}, "height_over_the_clean_face's_outermost_heavy_atom_ang": -0.1, "binding_energy_eV": {"r²SCAN": 853.08, "RPBE": 853.04, "PBEsol": 853.03}, "shifts": [{"from": "the substrate's own line", "eV": {"r²SCAN": -0.66, "RPBE": -0.63, "PBEsol": -0.64}, "initial-state_part_in_r²SCAN_eV": -0.78, "final-state_part_in_r²SCAN_eV": 0.12}], "in_r²SCAN": {"bader_charge_without_and_with_the_hole_e": [-0.69, -0.28], "correction_for_the_hole's_images_already_included_eV": 0.0}}, {"line": "Si 2p3/2", "atom": "Si6", "which_is": "surface Si bonded to 4 Ni and Si, and to N of the species", "atoms_like_it_with_itself": 2, "bond_lengths_ang": {"Ni": [2.27, 2.37, 2.4, 2.41], "Si": [2.48], "species N": [1.86]}, "height_over_the_clean_face's_outermost_heavy_atom_ang": 0.1, "binding_energy_eV": {"r²SCAN": 99.68, "RPBE": 99.76, "PBEsol": 99.85}, "shifts": [{"from": "the substrate's own line", "eV": {"r²SCAN": 0.11, "RPBE": 0.08, "PBEsol": 0.09}, "initial-state_part_in_r²SCAN_eV": 0.01, "final-state_part_in_r²SCAN_eV": 0.1}], "in_r²SCAN": {"bader_charge_without_and_with_the_hole_e": [0.85, 0.11], "correction_for_the_hole's_images_already_included_eV": 0.0}}, {"line": "Si 2p3/2", "atom": "Si7", "which_is": "surface Si bonded to 4 Ni and Si, and to Hf of the species", "atoms_like_it_with_itself": 1, "bond_lengths_ang": {"Ni": [2.28, 2.39, 2.43, 2.46], "Si": [2.49], "species Hf": [2.96]}, "height_over_the_clean_face's_outermost_heavy_atom_ang": 0.2, "binding_energy_eV": {"r²SCAN": 98.62, "RPBE": 98.79, "PBEsol": 98.95}, "shifts": [{"from": "the substrate's own line", "eV": {"r²SCAN": -0.94, "RPBE": -0.89, "PBEsol": -0.82}, "initial-state_part_in_r²SCAN_eV": -0.81, "final-state_part_in_r²SCAN_eV": -0.13}], "in_r²SCAN": {"bader_charge_without_and_with_the_hole_e": [-0.02, -0.7], "correction_for_the_hole's_images_already_included_eV": 0.0}}], "agreement_of_the_functionals": {"shifts_whose_sign_they_agree_on": 6, "shifts_whose_sign_they_disagree_on": 0, "other_shifts_within_0.1_eV_of_zero_in_one_or_more": 1, "their_mean_span": "0.10 eV, or 21% of the shifts' mean size"}, "clean_face's_top_atoms'_binding_energies_in_r²SCAN_eV": ["Si bonded to 4 Ni and Si, 0.0 Å deep: 98.99", "Ni bonded to 4 Si, 0.0 Å deep: 852.90", "Si bonded to 5 Ni, 0.0 Å deep: 99.49", "Ni bonded to 5 Si, 0.1 Å deep: 852.82", "Ni bonded to 6 Si, 1.4 Å deep: 853.49", "Si bonded to 6 Ni and Si, 1.7 Å deep: 99.35", "Ni bonded to 6 Si, 2.0 Å deep: 853.55"], "structure": {"about": "In Å, with z along the outward normal. The atoms with lines are numbered, and the rest of the species and the slab's nearest atoms follow.", "cell_ang": [[15.057, 0.0, 0.0], [-1.294, 15.001, 0.0], [0.0, 0.0, 23.0]], "atoms": ["Hf1 0.00 0.00 0.00", "N2 -1.67 -1.72 -0.24", "C3 -0.36 1.29 2.76", "N4 1.15 -1.15 1.24", "Ni5 0.95 -1.71 -2.26", "Si6 2.14 1.75 -2.06", "Si7 -1.50 1.62 -1.98", "C -1.41 -2.97 0.52", "C -3.00 -1.24 0.19", "H -2.12 -3.75 0.23", "H -0.39 -3.33 0.33", "H -1.53 -2.78 1.59", "H -3.76 -2.02 0.05", "H -3.29 -0.36 -0.39", "H -2.96 -0.97 1.25", "C 2.49 -1.68 1.04", "C 0.67 -1.64 2.53", "H 2.47 -2.78 0.97", "H 2.93 -1.31 0.12", "H 3.15 -1.41 1.88", "H -0.35 -1.30 2.73", "H 1.31 -1.28 3.35", "H 0.68 -2.73 2.56", "C 2.77 1.59 0.58", "N 1.57 1.78 -0.28", "C 0.99 3.07 0.12", "H 3.30 0.68 0.31", "H 2.47 1.54 1.63", "H 3.46 2.44 0.45", "H 0.09 3.30 -0.46", "H 0.72 3.05 1.18", "H 1.72 3.88 -0.03", "N -0.99 1.00 1.47", "C -2.27 1.70 1.44", "H 0.65 0.89 2.81", "H -0.31 2.37 2.93", "H -0.94 0.86 3.59", "H -2.82 1.52 0.52", "H -2.90 1.40 2.29", "H -2.12 2.79 1.52", "Si -1.26 -1.97 -2.02", "Si 1.04 -3.17 -3.93", "Si 1.32 0.01 -3.63", "Ni 4.40 1.99 -2.24", "Ni -1.45 3.89 -2.19", "Si 3.06 -2.72 -2.32", "Ni 2.48 3.61 -3.49", "Ni -0.96 -0.15 -3.50", "Ni 0.31 2.13 -3.57", "Ni 3.20 -0.40 -2.35", "Ni -3.72 2.53 -2.26", "Si -3.14 0.73 -3.61", "Ni -4.85 0.19 -2.26", "Ni -0.20 -4.13 -2.33", "Si -5.02 -2.02 -2.33", "Si 1.91 5.48 -2.22", "Ni -2.46 -5.48 -2.22", "Ni 0.59 -1.47 -5.40", "Si 4.47 0.60 -3.91", "Si -2.81 3.80 -3.89", "Si 1.77 2.08 -5.37", "Si 0.20 4.40 -3.62", "Ni -3.09 -1.59 -3.54", "Si -1.14 1.28 -5.36"]}, "run_times": ["the ground state of a slab in VASP, in PBEsol and then RPBE and then r²SCAN (197 atoms): 3,490 s on 32 vCPUs (AMD EPYC).", "a core hole of a slab in VASP, in PBEsol and then RPBE and then r²SCAN, 7 runs (197 atoms): 2,433 to 4,691 s each on 32 vCPUs (AMD EPYC, Intel Xeon)."]}